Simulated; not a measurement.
{"formula": "Sc5Ga4Al", "space_group": "P4/mmm", "property": "Bader charges", "method": {"name": "r²SCAN, with Bader's analysis of the density", "program": "our DFT code", "known_error": "In our tests on over 100 crystals, our DFT code's and VASP's mean charges of an element differed by 0.01 e in the median, and by about 0.3 e at most, in perchlorates, where our DFT code's match a calculation with all the electrons."}, "notes": ["Sites are numbered by element in the order of the structure's list, and are given only where an element's atoms differ by 0.05 e or more.", "A Bader charge is not an oxidation state: in a salt it's usually smaller, and in an alloy it also counts how the atoms share the space.", "Our own script averages the atoms' charges, and gives any maximum of the density on a bond between two like atoms of a non-metal or metalloid to those atoms.", "Electrons between the atoms, as in an electride, count as an atom's unless the density has a maximum there."], "structure": {"cell": {"a": 3.343, "c": 16.747}, "sites": [["Sc", "1a", 0, 0, 0], ["Sc", "2g", 0, 0, 0.1994], ["Sc", "2g", 0, 0, 0.3974], ["Ga", "2h", 0.5, 0.5, 0.0997], ["Ga", "2h", 0.5, 0.5, 0.2992], ["Al", "1d", 0.5, 0.5, 0.5]], "relaxed_in": "r²SCAN", "starting_structure": "a calculated one from the Alexandria database"}, "values": {"mean_charges_e": {"Sc": 1.35, "Ga": -1.38, "Al": -1.23}, "charges_of_unlike_sites_e": {"Sc1": 1.37, "Sc2": 1.37, "Sc3": 1.32}, "mean_basin_volumes_Å3": {"Sc": 12.3, "Ga": 25.0, "Al": 25.4}}, "ground_state": {"method": "r²SCAN", "program": "our DFT code", "energy_above_hull_meV_per_atom": 55, "magnetic_order": "none"}, "run_times": {"this_property": ["Our DFT code, r²SCAN single point with Bader charges (10 atoms, 484 k-points): 22 s on 4 vCPUs (AMD EPYC)."]}}